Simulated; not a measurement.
{"material": "SrAu5", "structure_type": "space group P6/mmm", "space_group": "P6/mmm (191)", "method": "Plane-wave PAW DFT, on a perfect, fully ordered crystal. r²SCAN, PBEsol and RPBE each relaxed it at 0 K within its space group, and searched its primitive cell for a lower electronic or magnetic state. Each keeps its own lattice. The main method is r²SCAN, whose lattice and moments any further method takes, with no such search. Spin–orbit coupling is left out unless it's named. Each film or square line is a flawless single crystal at 295 K, with the bulk's bands, and with walls that are assumed to scatter every electron diffusely. Grain boundaries, liners, surface states and confinement are left out, so the narrowest widths only show that model's limit. It's solved in the relaxation-time approximation, in which each state takes the transport time of the nearest patch of the Fermi surface in the bulk's full Boltzmann solution for scattering by phonons. A mean is over 192 evenly spread orientations, as for long grains in series.", "lab_check": "This model passed its lab check on elemental metals' films. With diffuse faces the main method differed from 16 measured rises in resistivity of thin single-crystal films, of 6 elemental metals and nearly all from one laboratory, by 39% on average (12 too low), where our limit for passing is 50%, and gave about half of the one magnet's. It differed from 12 less certain values by a factor of 1.5 on average. An earlier study of this model missed a stricter limit on more films. Lines are unchecked. No compound has a firm check.", "conventional_cell_by_method": {"r²SCAN": {"a_A": 5.6658, "c_A": 4.6032}, "PBEsol": {"a_A": 5.6053, "c_A": 4.5656}, "RPBE": {"a_A": 5.7864, "c_A": 4.691}}, "primitive_cell_in_r²SCAN": {"vectors_A": [[5.6658, 0.0, 0.0], [-2.8329, 4.9067, 0.0], [0.0, 0.0, 4.6032]], "fractional_sites": [["Sr", 0.0, 0.0, 0.0], ["Au", 0.3333, 0.6667, 0.0], ["Au", 0.6667, 0.3333, 0.0], ["Au", 0.5, 0.0, 0.5], ["Au", 0.0, 0.5, 0.5], ["Au", 0.5, 0.5, 0.5]]}, "largest_difference_from_a_fuller_solution_on_the_Cartesian_axes_at_5_to_20_nm_percent": {"r²SCAN": 2.7, "PBEsol": 2.6, "RPBE": 3.0, "r²SCAN with spin–orbit coupling": 1.8}, "widths_nm": [2, 3, 4, 5, 7, 10, 15, 20, 30, 50], "mean_resistivity_uohm_cm": {"r²SCAN": {"bulk": 17.9, "film": [52.4, 41.9, 36.3, 32.8, 28.7, 25.4, 22.8, 21.5, 20.3, 19.3], "line": [91.8, 67.5, 55.2, 47.8, 39.2, 32.7, 27.6, 25.0, 22.5, 20.6]}, "PBEsol": {"bulk": 14.4, "film": [51.6, 40.5, 34.5, 30.8, 26.4, 22.9, 20.0, 18.6, 17.1, 16.0], "line": [97.5, 70.3, 56.5, 48.2, 38.5, 31.2, 25.4, 22.6, 19.7, 17.5]}, "RPBE": {"bulk": 18.1, "film": [51.2, 41.0, 35.6, 32.3, 28.3, 25.2, 22.7, 21.5, 20.3, 19.3], "line": [89.0, 65.6, 53.8, 46.6, 38.3, 32.0, 27.2, 24.8, 22.4, 20.6]}, "r²SCAN with spin–orbit coupling": {"bulk": 23.3, "film": [63.5, 51.2, 44.6, 40.5, 35.7, 31.9, 28.9, 27.4, 26.0, 24.8], "line": [109.0, 80.6, 66.3, 57.7, 47.8, 40.2, 34.4, 31.4, 28.6, 26.4]}}, "least_and_most_of_the_orientations_tried_in_r²SCAN_uohm_cm": {"film": {"5 nm": [14.3, 42.0], "10 nm": [11.4, 32.4], "20 nm": [9.84, 27.5]}, "line": {"5 nm": [21.4, 59.4], "10 nm": [14.5, 41.0], "20 nm": [11.3, 31.6]}}, "by_top_face_in_r²SCAN_uohm_cm": {"(0001), with the current along [11-20]": {"film": {"5 nm": 39.3, "10 nm": 31.9, "20 nm": 27.5}, "line": {"5 nm": 54.1, "10 nm": 38.8, "20 nm": 30.7}}, "(0001), with the current at right angles to [11-20]": {"film": {"5 nm": 39.3, "10 nm": 31.9, "20 nm": 27.5}, "line": {"5 nm": 59.0, "10 nm": 41.0, "20 nm": 31.6}}, "(10-10), with the current along [0001]": {"film": {"5 nm": 14.3, "10 nm": 11.4, "20 nm": 9.84}, "line": {"5 nm": 21.4, "10 nm": 14.5, "20 nm": 11.3}}, "(10-10), with the current at right angles to [0001]": {"film": {"5 nm": 33.9, "10 nm": 28.7, "20 nm": 25.7}, "line": {"5 nm": 54.1, "10 nm": 38.8, "20 nm": 30.7}}, "(11-20), with the current along [0001]": {"film": {"5 nm": 14.8, "10 nm": 11.5, "20 nm": 9.89}, "line": {"5 nm": 21.4, "10 nm": 14.5, "20 nm": 11.3}}, "(11-20), with the current at right angles to [0001]": {"film": {"5 nm": 41.0, "10 nm": 31.4, "20 nm": 26.7}, "line": {"5 nm": 59.0, "10 nm": 41.0, "20 nm": 31.6}}, "(10-11), with the current along [-12-10]": {"film": {"5 nm": 41.7, "10 nm": 32.4, "20 nm": 27.4}, "line": {"5 nm": 55.0, "10 nm": 39.5, "20 nm": 31.3}}, "(10-11), with the current at right angles to [-12-10]": {"film": {"5 nm": 35.9, "10 nm": 25.5, "20 nm": 20.3}, "line": {"5 nm": 46.6, "10 nm": 30.6, "20 nm": 22.9}}}, "mean_resistivity_of_a_10_nm_line": {"range_across_methods_as_percent_of_their_mean": 27.0, "over_copper's_in_the_same_functional": {"r²SCAN": 4.02, "PBEsol": 3.89, "RPBE": 3.69, "r²SCAN with spin–orbit coupling": 4.95}}, "mean_resistivity_of_a_5_nm_line": {"range_across_methods_as_percent_of_their_mean": 22.0, "over_copper's_in_the_same_functional": {"r²SCAN": 3.29, "PBEsol": 3.36, "RPBE": 3.02, "r²SCAN with spin–orbit coupling": 3.98}}, "run_times": ["r²SCAN relaxation of the crystal, with a search for lower electronic states, in the DFT code (6 atoms): 44 s on 32 vCPUs (Intel Xeon).", "PBEsol relaxation of the crystal, with a search for lower electronic states, in the DFT code (6 atoms): 61 s on 32 vCPUs (Intel Xeon).", "RPBE relaxation of the crystal, with a search for lower electronic states, in the DFT code (6 atoms): 57 s on 32 vCPUs (Intel Xeon).", "r²SCAN phonons and phonon-limited resistivity, in the DFT code (6 atoms): 2,024 s on 32 vCPUs (Intel Xeon).", "PBEsol phonons and phonon-limited resistivity, in the DFT code (6 atoms): 101 s on one H100.", "RPBE phonons and phonon-limited resistivity, in the DFT code (6 atoms): 108 s on one H100.", "r²SCAN with spin–orbit coupling phonons and phonon-limited resistivity, in the DFT code (6 atoms): 346 s on one H100."]}